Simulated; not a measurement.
{"material": "amorphous N₅₂Si₄₈ at 2.539 g/cm³", "nominal_atomic_percent": {"N": 52.0, "Si": 48.0}, "how_its_cells_were_made": "Learned potentials (NEPs) cooled 6 melts of about 100 atoms (starting temperature 4000 to 4500 K) at 7.4 to 30 K/ps, at the stated density. Of several coolings of each, the amorphous one of lowest energy was annealed by the learned potential PET-MAD. The amorphous ones were 4 from NEP89 and 2 from the NEP fitted to PBEsol. VASP, in r²SCAN+rVV10 without spin, then relaxed each glass's atoms at 0 K. Springs hindered gas molecules from forming while it was hot. The density is an input. So fast a quench leaves far more dangling bonds than a real film has, and the composition may really crystallise or unmix.", "cell": "Number 1 of 6. One cell's values scatter about the glass's.", "atoms_in_the_cell": {"N": 52, "Si": 48}, "structure": {"method": "A learned potential's quench, last relaxed in r²SCAN+rVV10 by our DFT code.", "cubic_cell_side_angstrom": 11.074, "positions_angstrom": {"N": [[8.45, 6.91, 4.67], [4.25, 4.51, 0.8], [7.6, 10.08, 7.8], [7.09, 3.81, 0.43], [0.46, 1.4, 9.76], [8.83, 4.25, 2.54], [1.16, 2.5, 5.73], [8.08, 7.53, 2.01], [5.71, 1.99, 9.65], [3.29, 10.4, 1.38], [7.54, 4.15, 4.96], [6.34, 2.49, 3.16], [6.66, 2.75, 7.18], [3.71, 2.36, 7.74], [7.17, 0.95, 0.78], [9.77, 10.82, 10.84], [5.34, 0.32, 6.98], [5.4, 0.12, 3.52], [5.12, 8.32, 2.66], [7.62, 7.53, 7.28], [10.26, 8.18, 0.29], [10.36, 4.75, 5.15], [10.04, 0.45, 7.43], [10.73, 3.42, 8.03], [1.37, 9.73, 10.59], [3.04, 2.32, 10.64], [2.0, 0.53, 3.87], [4.21, 2.26, 5.25], [7.71, 0.85, 5.64], [1.1, 9.32, 5.37], [3.54, 2.02, 2.36], [6.29, 5.41, 2.62], [3.53, 9.23, 4.66], [6.52, 9.25, 5.25], [8.58, 1.81, 9.39], [9.44, 2.51, 5.94], [9.6, 2.24, 0.9], [10.54, 0.35, 4.59], [5.99, 6.7, 0.47], [7.94, 8.63, 10.21], [10.53, 8.52, 3.43], [3.68, 11.03, 9.33], [1.86, 7.91, 1.75], [0.22, 2.91, 3.11], [5.53, 8.13, 8.93], [0.94, 0.75, 1.36], [3.86, 8.52, 11.06], [10.73, 6.11, 2.84], [10.1, 8.94, 8.6], [9.31, 9.37, 5.85], [2.67, 0.21, 6.55], [9.82, 4.54, 10.58]], "Si": [[8.51, 6.07, 7.62], [8.83, 3.79, 0.82], [3.9, 10.6, 7.6], [7.18, 4.06, 3.27], [2.49, 0.62, 2.2], [7.91, 8.24, 5.69], [4.23, 8.28, 7.7], [10.82, 3.45, 6.28], [10.46, 7.23, 8.3], [2.74, 1.94, 6.29], [9.44, 0.83, 5.81], [6.16, 2.25, 0.3], [8.7, 1.08, 0.02], [0.2, 4.35, 9.49], [9.36, 9.96, 7.49], [9.56, 9.27, 10.21], [6.75, 10.67, 6.35], [5.19, 9.53, 4.03], [9.02, 5.88, 9.87], [5.1, 2.03, 6.73], [7.07, 2.12, 8.7], [5.18, 7.71, 10.51], [0.41, 0.08, 10.91], [2.78, 6.67, 7.15], [8.6, 7.47, 0.35], [2.19, 7.97, 5.11], [8.72, 5.35, 5.46], [9.37, 7.25, 3.19], [1.3, 6.52, 9.23], [10.64, 9.65, 4.72], [10.25, 1.74, 8.6], [1.36, 2.74, 10.57], [3.54, 8.69, 1.72], [0.94, 8.13, 0.18], [5.81, 4.97, 0.97], [7.19, 8.59, 8.6], [0.85, 7.42, 3.12], [6.35, 7.09, 2.18], [7.75, 2.64, 5.8], [7.12, 0.74, 2.75], [2.36, 10.45, 5.1], [3.1, 10.08, 10.7], [10.4, 4.45, 3.4], [4.06, 2.87, 0.93], [3.98, 1.71, 9.35], [0.17, 2.33, 1.46], [0.66, 1.6, 4.26], [4.78, 1.76, 3.62]]}}, "density": {"method": "It's an input.", "g_per_cm3": 2.54}, "pressure": {"method": "The static pressure at that density, in r²SCAN+rVV10 by our DFT code.", "known_error": "It was within 1.5 GPa of VASP's in 19 films. It depends on the quench, and isn't a prediction of a deposited film's stress.", "gpa": -6.1}, "thermal_conductivity": {"method": "Calculated by the harmonic theory of Allen and Feldman, in r²SCAN+rVV10 without spin, by our plane-wave PAW DFT code. That relaxed the cell's atoms again at its volume, to 0.003 eV/Å, and found its force constants by perturbation theory, at 500 eV and the k-point (¼, ¼, ¼). They were interpolated to 4×4×4 wavevectors. The long-ranged forces of the Born charges are left out in this cell, where the filled and empty levels at that k-point, which may be a defect's, lie within 0.5 eV, and the levels there are smeared by 0.05 eV. A mode's diffusivity sums its couplings to the others by the heat flux, and we gave that sum's delta function a Gaussian's standard deviation of 1.7 meV, which is four spacings of the lower half of the modes. The modes have Bose–Einstein statistics, and the structure is frozen at every temperature. Anharmonicity, the long free paths of sound waves, any electrons' heat and a film's interfaces are left out.", "known_error": "It failed its check, and can read far too low. For 17 films of silicon nitride, silicon and carbon at room temperature, it gave a median 0.7 of the measured value, and 0.4 to 1.0 for eight in ten. It told them apart no better than one constant does. Hydrogenated silicon came out at a third of the measured value, and a bulk diamond-like carbon at under a tenth. Three carbon films read 0.8 to 1.5 at room temperature, and 0.4 to 0.9 at 100 K.", "cautions": ["Some of these results are doubtful; see the notes after them."], "at_300_k_w_per_m_k": 1.03, "along_x_y_and_z_at_300_k_w_per_m_k": [1.09, 0.845, 1.15], "by_temperature_w_per_m_k": {"100 K": 0.408, "150 K": 0.637, "200 K": 0.809, "250 K": 0.935, "300 K": 1.03, "400 K": 1.15, "500 K": 1.22, "600 K": 1.26}, "notes_on_the_results": {"cautions": ["In this cell, halving or doubling the Gaussian changes the value at 100 K by 17%."]}}, "notes_on_the_results": {"remarks": ["The cells that count have small voids, as 2% of their volume lies over 2.5 Å from any atom."]}, "run_times": ["r²SCAN+rVV10 relaxation, perturbation theory and Allen–Feldman sums in our DFT code (100 atoms): 529 s on 16 vCPUs (AMD EPYC)."]}